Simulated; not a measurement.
{"formula": "In3AlP4", "space_group": "P-43m", "property": "vacancy", "of": {"defect": "In vacancy", "ends_as": "P on In's site beside a vacancy of P", "charge": 0}, "method": {"name": "r²SCAN supercell, relaxed in a fixed cell", "program": "dft", "known_error": "In 25 pure metals the vacancy's energy was 0.3 eV from the measured one on average and up to 1.1 eV off, and five vacancies other than O's in compounds with a gap were 0.2 to 1.1 eV too low; no alloy or metallic compound was checked, and of magnetic compounds only two oxides, whose O vacancies were 0.3 and 0.9 eV too high."}, "notes": ["It is in a supercell of 64 atoms that repeats every 11.6 Å.", "In the compound the chemical potential of In is at most its element's, and wherever it is lower, the vacancy costs less by as much.", "Only the neutral defect was calculated, though in a crystal with a gap a charged one may cost less.", "The remaining notes are on the crystal's structure and ground state.", "The gap in r²SCAN is typically 20 to 30% too narrow, by our tests."], "values": {"formation_energy_with_its_atom_put_in_its_element_eV": 4.37, "the_same_with_no_atom_moved_eV": 4.84, "element_as": "tetragonal In (space group I4/mmm)", "change_of_net_moment_muB": 0.9}, "structure": {"cell": {"a": 5.793}, "sites": [["In", "3c", 0, 0.5, 0.5], ["Al", "1a", 0, 0, 0], ["P", "4e", 0.2386, 0.2386, 0.2386]], "relaxed_in": "r²SCAN", "starting_structure": "a calculated one from the Alexandria database"}, "ground_state": {"method": "r²SCAN", "program": "dft", "energy_above_hull_meV_per_atom": 9, "magnetic_order": "none"}, "notes_on_the_results": {"notes": ["Relaxing moves the nearest atoms: 4 P by 0.20 to 2.47 Å inwards. One P atom moves into the empty site and leaves its own, so the defect is an antisite beside a vacancy of P. The distances that shorten by 0.4 Å or more, to under 3.6 Å, are 1 P–P from 4.28 to 2.27 Å, 1 In–In from 4.10 to 3.02 Å and 2 P–P from 4.10 to 2.30 Å.", "The crystal's gap in r²SCAN is 1.69 eV, and the vacancy leaves 1.0 electrons in it, about 1.2 eV above the valence band (from 1.1 to 1.7 eV in this cell).", "A learned potential (PET-OMat) gave DFT its first guess, and found no other low minimum by pushing the atoms around this vacancy. Three further starting structures for DFT had a new bond between two of the vacancy's anions, or one anion moved into the empty site. One of the second kind gave the lowest form. Such a search can miss a still lower form. Also relaxed: the same site from its first guess, 0.39 eV higher (its largest move is P's 0.10 Å); the same site from a starting structure with bonded anions, 1.19 eV higher (its largest move is P's 0.98 Å and its shortest new contact is P–P at 2.32 Å). Part of that comparison is only on the relaxation's coarser k-points."]}, "run_times": {"this_property": ["The learned potential PET-OMat, relaxations of a supercell with a vacancy (63 atoms, 1 defect position): 35 s on 16 vCPUs (AMD EPYC).", "r²SCAN relaxation in a fixed cell, 7 runs (63 atoms, 4 k-points): from 15 s (4 steps) to 69 s (spin-polarised, 8 steps) on 16 vCPUs, summing to 4.8 min.", "r²SCAN relaxation in a fixed cell, 2 runs (4 k-points): 2.5 min (64 atoms, 6 steps) and 4.7 min (63 atoms, 9 steps) on 4 vCPUs (Intel Xeon).", "r²SCAN single point, 13 runs (63 atoms, spin-polarised): from 21 s (4 k-points) to 2.2 min (3×3×3 k-mesh) on 16 vCPUs, summing to 9.3 min.", "r²SCAN single point, 7 runs: from 5 s (8 atoms, 32 k-points) to 2.9 min (63 atoms, 4 k-points, spin-polarised) on 4 vCPUs, summing to 9.8 min.", "Together these used 5.0 vCPU-hours.", "Its runs, timed or not, include those on the perfect crystal, but not any shared ones behind its element's energy."]}}